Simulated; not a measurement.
{"formula": "Ba3EuBr8", "space_group": "I4/mmm", "property": "Bader charges", "method": {"name": "r²SCAN+rVV10, with Bader's analysis of the density", "program": "our DFT code", "known_error": "In our tests on over 100 crystals, our DFT code's and VASP's mean charges of an element differed by 0.01 e in the median, and by about 0.3 e at most, in perchlorates, where our DFT code's match a calculation with all the electrons."}, "notes": ["A Bader charge is not an oxidation state: in a salt it's usually smaller, and in an alloy it also counts how the atoms share the space.", "Our own script averages the atoms' charges, and gives any maximum of the density on a bond between two like atoms of a non-metal or metalloid to those atoms.", "The remaining notes are on the crystal's structure and ground state.", "r²SCAN can make the volume of a compound of divalent Eu 5% too small.", "r²SCAN puts europium's filled 4f states too high, so the real gap may be much wider than r²SCAN's.", "r²SCAN+rVV10 can choose the wrong magnetic order, or give one to a crystal that really has none."], "caution": "The crystal's structure or ground state is in some doubt; see the notes after the results.", "structure": {"cell": {"a": 7.574, "c": 15.137}, "sites": [["Ba", "2a", 0, 0, 0], ["Ba", "4d", 0, 0.5, 0.25], ["Eu", "2b", 0, 0, 0.5], ["Br", "16m", 0.244, 0.244, 0.3778]], "relaxed_in": "r²SCAN+rVV10", "starting_structure": "a calculated one, made by putting other elements into a structure from the Materials Project or the Crystallography Open Database and relaxing it with the learned potential PET-OMat"}, "values": {"mean_charges_e": {"Ba": 1.58, "Eu": 1.58, "Br": -0.79}, "mean_basin_volumes_Å3": {"Ba": 27.4, "Eu": 22.0, "Br": 39.1}}, "ground_state": {"method": "r²SCAN+rVV10", "program": "our DFT code", "energy_above_hull_meV_per_atom": 31, "magnetic_order": "ferromagnetic", "kind_of_order_is_decided_in_this_method": false}, "notes_on_the_results": {"notes": ["The basins leave out 4% of the cell, where the density is under 0.001 electrons per bohr³.", "The remaining notes are on the crystal's structure and ground state.", "The magnetic order is undecided, since the lowest states are too close to rank with confidence. The spins lie 7.6 Å or more apart and hardly couple, so they would be paramagnetic at all but the lowest temperatures."]}, "run_times": {"this_property": ["Our DFT code, r²SCAN+rVV10 single point with Bader charges (12 atoms, 128 k-points, spin-polarised): 34 s on 16 vCPUs (Intel Xeon)."]}}